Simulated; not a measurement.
{"material": "amorphous Ge₉Se₈₃S₈", "nominal_atomic_percent": {"Ge": 9.0, "S": 8.0, "Se": 83.0}, "how_its_cells_were_made": "A learned potential (a NEP) cooled 6 melts of about 100 atoms (starting temperature 1200 K) at 0.7 K/ps, under 0.3 GPa, and another, PET-MAD, annealed them. VASP, in r²SCAN+rVV10 without spin, then relaxed each glass's atoms and volume at 0 K. The melts were cooled under a load, which was chosen to bring six trial glasses near their measured densities. So fast a quench leaves more disorder than a real glass has, and the composition may really crystallise or unmix.", "cells": 6, "density": {"method": "The volume that VASP's r²SCAN+rVV10 gave after the learned potential's quench.", "known_error": "It was about 4% under the measured density in 32 chalcogenide glasses and films.", "g_per_cm3": 4.0}, "thermal_conductivity": {"method": "Calculated by the harmonic theory of Allen and Feldman, in r²SCAN+rVV10 without spin, by our plane-wave PAW DFT code. That relaxed each cell's atoms again at its volume, to 0.003 eV/Å, and found its force constants by perturbation theory, at 300 eV and Γ. They were interpolated to 4×4×4 wavevectors, with the long-ranged forces of the Born charges. A mode's diffusivity sums its couplings to the others by the heat flux, and we gave that sum's delta function a Gaussian's standard deviation of 0.37 meV, which is four spacings of the lower half of the modes. The modes have Bose–Einstein statistics, and the structure is frozen at every temperature. Anharmonicity, the long free paths of sound waves, any electrons' heat and a film's interfaces are left out.", "known_error": "It usually reads low, and it failed its check on changes. For about 35 chalcogenide glasses and films at room temperature, it gave a median of about 0.75 of the measured value, and 0.6 to 1.15 for eight in ten. Most bulk selenides read about 0.7, as did Ge₂Sb₂Te₅, the best-measured film, while one laboratory's films and two Te-rich glasses mostly read high. It followed the changes among bulk Ge–Ga–Se glasses, but among like tellurides it did worse than assuming none. Other temperatures are unchecked, and many such glasses soften or crystallise below 600 K.", "numerical_tests": "In tests on about ten chalcogenide cells, another k-point moved the value at 300 K by up to 4%, and the recommended 500 eV by about 1% at most. Leaving out the Born charges' forces lowered it by 2 to 6%. VASP's force constants, with our own sum, gave 7% more in one cell. Twice the atoms moved GeSe₂'s by −1 ± 3%.", "cautions": ["Some of these results are doubtful; see the notes after them."], "at_300_k_w_per_m_k": 0.124, "its_standard_error_over_the_cells": 0.002, "by_cell_at_300_k_w_per_m_k": {"1": 0.128, "2": 0.121, "3": 0.126, "4": 0.121, "5": 0.119, "6": 0.129}, "thermal_diffusivity_at_300_k_mm2_per_s": 0.0981, "by_temperature_w_per_m_k": {"100 K": 0.115, "150 K": 0.12, "200 K": 0.122, "250 K": 0.123, "300 K": 0.124, "400 K": 0.125, "500 K": 0.125, "600 K": 0.125}, "notes_on_the_results": {"cautions": ["In cells 1, 2 and 6, some interpolated modes away from Γ are imaginary, and are left out."]}}, "minimum_thermal_conductivity": {"method": "Cahill and Pohl's formula, for comparison, with the speeds of sound from Voigt's averages of VASP's r²SCAN+rVV10 elastic constants. For those a learned potential proposed how the ions follow a strain.", "known_error": "It reads high. For about 35 chalcogenides, the value at 300 K was a median 1.3 times the measured one, and 1.1 to 2.1 for eight in ten. Such cells' Young's moduli average about 14% under the measured ones, so the speeds are probably a little low.", "longitudinal_and_transverse_speeds_km_per_s": [1.97, 1.04], "at_300_k_w_per_m_k": 0.23, "at_high_temperature_w_per_m_k": 0.23}, "thermodynamics": {"method": "Our harmonic sums over the same r²SCAN+rVV10 modes of our DFT code, at constant volume.", "known_error": "They weren't checked against measurements. They leave out anharmonicity, expansion, the glass transition and the configurational entropy.", "heat_capacity_j_per_g_k": {"100 K": 0.231, "150 K": 0.274, "200 K": 0.296, "250 K": 0.308, "300 K": 0.316, "400 K": 0.323, "500 K": 0.327, "600 K": 0.329}, "vibrational_entropy_at_300_k_j_per_k_and_mole_of_atoms": 42.8, "zero_point_energy_mev_per_atom": 26.9}, "vibrations": {"method": "Our sums over the same harmonic r²SCAN+rVV10 modes and Allen–Feldman diffusivities of our DFT code, with the cells pooled. A participation ratio is 1 where all atoms share a mode's energy equally.", "known_error": "They weren't checked against measurements. In four cells of various glasses, VASP's wavenumbers agreed within about 5 cm⁻¹ (root mean square). So small a cell describes the lowest band poorly, and overstates a localised mode's participation ratio.", "columns": ["per cent of the modes", "their mean diffusivity in mm²/s", "per cent of the conductivity at 300 K", "their mean participation ratio at Γ", "per cent of the infrared intensity at Γ, by the Born charges of every cell"], "by_wavenumber_per_cm": {"0 to 50": [21.4, 0.247, 56.9, 0.46, 1.4], "50 to 100": [23.6, 0.118, 29.7, 0.41, 5.5], "100 to 150": [16.5, 0.055, 9.6, 0.28, 6.6], "150 to 200": [3.8, 0.005, 0.2, 0.06, 1.7], "200 to 250": [12.2, 0.013, 1.5, 0.1, 20.0], "250 to 300": [16.3, 0.013, 2.0, 0.1, 37.4], "300 to 350": [2.8, 0.005, 0.1, 0.04, 12.9], "350 to 400": [2.8, 0.002, 0.1, 0.02, 12.2], "400 to 450": [0.6, 0.001, 0.0, 0.02, 2.2], "450 to 500": [0.1, 0.0, 0.0, 0.02, 0.0]}}, "dielectric_response": {"method": "Perturbation theory in r²SCAN+rVV10 by our DFT code, on one shifted k-point, with the ions' part from the harmonic modes at Γ. One soft mode can dominate that part in a cell, so these are medians over every cell.", "known_error": "These weren't checked against measurements, and defect levels in a quenched cell's gap can inflate them. In 99 chalcogenide cells the electronic constant was a median 6% above that of a method in VASP, and the static one 9%.", "electronic_dielectric_constant": 6.64, "static_dielectric_constant": 8.01, "mean_born_charges_e": {"Ge": 2.34, "S": -0.78, "Se": -0.18}}, "run_times": ["r²SCAN+rVV10 relaxation, perturbation theory with a field and Allen–Feldman sums in our DFT code, 6 runs (100 atoms): 1,005 to 2,163 s each on 16 vCPUs (AMD EPYC, Intel Xeon)."]}